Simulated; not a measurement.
{"formula": "YNbO4", "space_group": "I4_1/a", "property": "doping limits", "method": {"name": "r²SCAN supercells of the charged native defects, at one k-point, relaxed in VASP, given their energies by single points in our DFT code, corrected for their size, and set against HSE06's band edges", "program": "VASP 6.6.1 for the supercells' structures, with our DFT code for their energies, our DFT code for the band edges and the permittivity, and pydefect 0.10.1 for the correction", "known_error": "Where two crystals' limits differed by 0.75 eV or more, the one with the lower value had reached the higher measured carrier density in 26 of 26 p-type pairs, mostly against three oxides, and 36 of 47 n-type ones, and in wide gaps the limits can be too hopeful by 0.7 eV or more. Those tests had VASP's energies for the supercells, and not our DFT code's. The cells weren't relaxed again in our DFT code, which would usually change the energies only slightly."}, "notes": ["The limits are from vacancies of Y, Nb and O; the vacancy of a whole NbO₄ ion; interstitial Y, Nb and O; the antisites O on Y, O on Nb, Y on O, Nb on O, Nb on Y and Y on Nb. Net charges are in brackets, with any spin. With its electrons paired, each is taken at its usual charges, or, if it has none, at growing charges of both signs, up to one that is too great for it, and beyond 4 only as far as its ions' full charges lead. Unpaired electrons are tried where one of those states has a level for them. A listed state needn't be the defect's stable one anywhere in the gap, and at a high charge may include carriers that the host traps beside it. No molecular ion was calculated as an interstitial. The supercell has 60 atoms, and its images lie 9.9 Å apart. There, at one mean-value k-point, away from Γ, VASP relaxed 87 defect structures with PBEsol, and then, with r²SCAN, each defect's best at each charge that it held. A relaxation stops, often at its first step in the second functional, once it is predicted to gain under 4 meV more in the first or 8 meV in the second, and that gain is counted. One that runs out of steps may have up to 50 meV left. The size correction (after Kumagai and Oba) uses a static permittivity of 14 to 21 by axis.", "A limit is the Fermi level at which the first of these native defects costs nothing, and says nothing of whether a dopant dissolves or is shallow.", "Aligned by the mean electrostatic potential, HSE06's valence-band top lies 0.71 eV below r²SCAN's, and its conduction-band bottom 0.44 eV above r²SCAN's, whose gap is 4.31 eV with the supercell's settings. HSE06 can make a gap this wide too narrow, and both limits too hopeful. In our tests the limits were up to 0.7 eV too hopeful in main-group oxides and nitrides, and the gaps fell shortest in salts, while those of titanates and a tantalate were about right. The chemical potentials are bounded by the crystal's competing phases, calculated in our DFT code with r²SCAN at 0 K, and by O₂ at 1000 K and 1 bar, with free energies from CODATA and the NIST-JANAF tables. Any lower form of its own formula is ignored.", "The remaining notes are on the crystal's structure and ground state.", "A measured crystal that otherwise matches it is reported with a distortion to a lower symmetry, which the calculated one lacks.", "In a wide-gap oxide of Ti, V, Nb, Ta, Mo or W, the gap in r²SCAN is typically 0 to 15% below the measured edge of absorption, by our tests."], "caution": "Some of these results are doubtful; see the notes after them.", "values": {"host_band_gap_eV": 5.46, "p_type_limit_above_valence_band_eV": 1.37, "n_type_limit_below_conduction_band_eV": 0.6, "growth_for_these_limits": "the best for each doping", "are_only_lower_bounds": true}, "structure": {"origin_choice": 2, "cell": {"a": 5.198, "c": 10.983}, "sites": [["Y", "4a", 0, 0.25, 0.125], ["Nb", "4b", 0, 0.25, 0.625], ["O", "16f", 0.1774, 0, 0.2853]], "relaxed_in": "r²SCAN", "starting_structure": "a calculated one from the Materials Project"}, "ground_state": {"method": "r²SCAN", "program": "our DFT code", "energy_above_hull_meV_per_atom": 0, "magnetic_order": "none"}, "notes_on_the_results": {"notes": ["The formation energies and limits are from single points in our DFT code with r²SCAN, at the same k-point, on the structures that VASP relaxed in that functional. The elements' energies are our DFT code's too, as the chemical potentials are. The structures, the spins and the orbitals that decide which states count are VASP's. So are r²SCAN's own gap and band edges above, and the energy by which the perfect crystal traps a carrier, which therefore compares only roughly with the energies here.", "p-type limit: 1.37 eV, counted from the valence-band top into the gap. With the Fermi level there, the NbO₄ vacancy (3+) and Nb on Y (2+) cost nothing. This is in the growth that favours p-type doping most, with chemical potentials, counted from the elements at 0 K, of −8.35 eV for Y, −8.01 eV for Nb and −1.10 eV for O, in equilibrium with O₂ gas at 1000 K and 1 bar.", "In that growth, with the Fermi level at the valence-band top, the formation energies, in the order in which the donors would pin it, are −4.12 eV for the NbO₄ vacancy (3+), −2.75 eV for Nb on Y (2+), −2.24 eV for the O vacancy (2+), an uncertain amount for Nb on O (7+), −4.12 eV for Nb on O (6+, spin 1/2), −1.78 eV for Y on O (5+), −0.43 eV for interstitial Y (3+), −0.17 eV for Nb on O (5+), 0.57 eV for Y on O (4+, spin 1/2), 1.99 eV for Nb on O (4+, spin 1/2), 0.88 eV for Nb on Y (+, spin 1/2), 4.22 eV for O on Nb (4+, spin 1/2), 1.07 eV for the O vacancy (+, spin 1/2), 4.00 eV for Y on O (3+), 4.59 eV for O on Nb (3+), 3.09 eV for interstitial Y (2+, spin 1/2), 4.72 eV for Nb on O (3+), 5.58 eV for O on Y (3+), 5.05 eV for O on Nb (2+, spin 1/2), 5.71 eV for O on Y (2+, spin 1/2), 7.71 eV for Y on O (2+, spin 1/2), 8.24 eV for Nb on O (2+, spin 1/2), 6.54 eV for O on Nb (+, spin 1), 6.90 eV for O on Y (+), 11.80 eV for Nb on O (+) and 11.87 eV for Y on O (+, spin 1). Where an amount is called uncertain, the potentials at the distant atoms, on which its correction for the supercell's size is aligned, disagree among themselves. The energy of interstitial Nb (5+) isn't given, since its structure may not be the lowest. The energy of interstitial Nb (4+) isn't given, since its structure may not be the lowest. For a lower form of O on Nb (3+) there is only a rough estimate from PBEsol, by which it would pin the Fermi level later. Around the NbO₄ vacancy (3+), its 8 nearest Y (at first 3.68 to 3.78 Å away) move about 0.15 Å outwards, and its 4 nearest Nb (at first 3.78 Å away) move about 0.05 Å inwards, counted from where the ion's middle was.", "n-type limit: 0.60 eV, counted from the conduction-band bottom into the gap. With the Fermi level there, the Y vacancy (3−) and Y on Nb (2−) cost nothing. This is in the growth that favours n-type doping most, with chemical potentials, counted from the elements at 0 K, of −4.35 eV for Y, −0.62 eV for Nb and −3.95 eV for O, in equilibrium with solid YNb₃O₆ from our own calculations. The limit depends on how stable solid YNb₃O₆ really is, for which only a predicted structure was used.", "In that growth, with the Fermi level at the conduction-band bottom, the formation energies, in the order in which the acceptors would pin it, are −1.79 eV for the Y vacancy (3−), −1.19 eV for Y on Nb (2−), an uncertain amount for the Nb vacancy (5−), −1.64 eV for O on Y (5−), −0.40 eV for interstitial O (3−, spin 1/2), −0.26 eV for interstitial O (2−), 1.18 eV for O on Y (4−, spin 1/2), an uncertain amount for the Nb vacancy (4−, spin 1/2), an uncertain amount for O on Nb (7−, spin 1), an uncertain amount for O on Nb (5−), 3.61 eV for O on Y (3−), an uncertain amount for O on Nb (4−, spin 1/2), 8.23 eV for O on Nb (3−), 2.81 eV for interstitial O (−, spin 1/2), 8.87 eV for Y on O (3−), 6.98 eV for O on Y (2−, spin 1/2), 8.24 eV for Y on O (2−, spin 1/2), 4.94 eV for Nb on O (−), 10.89 eV for O on Nb (2−, spin 1/2), 8.86 eV for Y on O (−), 10.65 eV for O on Y (−) and 14.60 eV for O on Nb (−, spin 1). Where an amount is called uncertain, the potentials at the distant atoms, on which its correction for the supercell's size is aligned, disagree among themselves. Where a defect costs more at a greater charge, by these energies it never takes that charge with the Fermi level in the gap. For a lower form of O on Nb (7−, spin 1) there is only a rough estimate from PBEsol, by which it would pin the Fermi level later. Around the Y vacancy (3−), its 8 nearest O (at first 2.34 to 2.37 Å away) move about 0.15 Å outwards.", "O on Y (4+) is left out, since it doesn't hold that charge here, and takes electrons from the valence band or from distant atoms. The Nb vacancy (6−), O on Nb (6−), Nb on O (3−) and Nb on O (2−) are left out, since each doesn't hold that charge here, and gives electrons to the conduction band or to distant atoms. Whether a defect holds a charge was tested only in PBEsol or r²SCAN, so a state that is left out might be held with the Fermi level between r²SCAN's band edge and HSE06's. A hole or an electron in a wide orbital that is made of a band's own states is taken to move with that band's edge from r²SCAN to HSE06. The formation energies above include that change, which is 0.88 eV for Y on O (3−).", "A self-trapped electron in the perfect crystal, which isn't counted here, costs nothing with the Fermi level 0.70 eV below the conduction-band bottom, by VASP, so it may pin the Fermi level there first.", "Another form of this crystal is 3 meV per atom lower, so this one may be unstable to a distortion that this supercell can't hold."]}, "run_times": {"this_property": ["Our DFT code, r²SCAN single point, 52 runs: from 5 s (12 atoms, 75 k-points) to 1.8 min (60 atoms, 1 k-point, spin-polarised, charged cell) on 4 vCPUs, summing to 30 min.", "Our DFT code, HSE06 single point with band energies (12 atoms, 32 k-points, bands at 3 k-points): 29 s on 16 vCPUs (AMD EPYC).", "Our DFT code, r²SCAN single point with band energies (12 atoms, 128 k-points, bands at 4 k-points): 8 s on 4 vCPUs (AMD EPYC).", "Our DFT code, r²SCAN DFPT Γ-point phonons, permittivity and Born charges with their ground state (12 atoms, 75 k-points, further k-points of its own for the field's response): 14 s on 16 vCPUs (AMD EPYC).", "pydefect, finite-size charge corrections, 141 runs: 1 to 3 s each on 4 vCPUs, summing to 5.4 min.", "Its runs, timed or not, include those on the perfect crystal, and any on an element, but not those behind its hull of competing phases."]}}